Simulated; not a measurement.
{"formula": "BaMg2V2O8", "space_group": "I4_1/acd", "property": "spin–orbit splittings at the band edges", "method": {"name": "r²SCAN with spin–orbit coupling", "program": "dft", "known_error": "In our tests on 11 semiconductors with no atom heavier than tellurium, r²SCAN's split-off energies were typically 5% under the measured ones (in Carrier and Wei, arXiv:cond-mat/0403409), while its gaps are usually too narrow, and its spin splittings have had only one test against measurement (Sakano et al., arXiv:1205.3005)."}, "notes": ["The bands, and so the gap, were made self-consistent with spin–orbit coupling, with no atom moved.", "The crystal has an inversion, which with time reversal keeps every level twofold, so no band's spins are split.", "Coordinates of k are in the reciprocal axes of the conventional cell.", "The remaining notes are on the crystal's structure and ground state.", "In our tests on thirteen oxides of pentavalent V, the gap in r²SCAN was from 13% narrower than the measured one to 30% wider, and more often wider."], "structure": {"origin_choice": 2, "cell": {"a": 12.41, "c": 8.459}, "sites": [["Ba", "8a", 0, 0.25, 0.375], ["Mg", "16f", 0.168, 0.418, 0.125], ["V", "16e", 0.0809, 0, 0.25], ["O", "32g", 0.0017, 0.087, 0.654], ["O", "32g", 0.1588, 0.073, 0.3825]], "relaxed_in": "r²SCAN", "starting_structure": "a measured one from the Crystallography Open Database"}, "values": {"r²SCAN_gap_without_the_coupling_eV": 4.0, "r²SCAN_gap_with_the_coupling_eV": 4.0, "valence_top_at": "zone-boundary point k = (0.5, 0.5, 0)", "conduction_bottom_at": "Γ", "valence_spin_splitting_meV": 0, "valence_spin_splitting_coefficient_α_eV_Å": 0, "conduction_spin_splitting_meV": 0, "conduction_spin_splitting_coefficient_α_eV_Å": 0}, "ground_state": {"method": "r²SCAN", "program": "dft", "energy_above_hull_meV_per_atom": 0, "magnetic_order": "none"}, "notes_on_the_results": {"notes": ["Without the coupling, neither edge is a threefold level that lies clear of the other bands, so no split-off energy is given."]}, "run_times": {"this_property": ["r²SCAN+SOC single point with band energies (52 atoms, 3×3×3 k-mesh, with a search for the band edges over many further k-points): 60 s on 16 vCPUs (AMD EPYC)."]}}